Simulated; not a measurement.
{"formula": "Ca3CoRhO6", "space_group": "P-1", "property": "lattice thermal conductivity", "of": {"temperature_K": 600}, "method": {"name": "the phonons' Boltzmann equation with three-phonon, four-phonon and isotope scattering but none by spins, and wave-like tunnelling between branches, on forces from r²SCAN+U", "program": "The DFT code, phono3py 4.13 and FourPhonon 1.3, with our own scripts for the force constants", "known_error": "In our tests near 300 K, some in PBEsol, crystals that were too anharmonic for this method or had imaginary modes came out at 0.3 to 4 times the measured value."}, "notes": ["Those differ slightly, which adds to the error of any difference between the runs, and can by itself fail a check.", "Co and Rh are ordered here on sites with like surroundings, over which a real sample may mix them at random. The conductivity is the ordered model's. Scattering by disorder is left out, so the disordered alloy's may be several times lower, above all where it mixes unlike masses.", "The forces are those of the antiferromagnetic state that was calculated, at 0 K. Heat that the spins carry is left out, and so is their scattering of phonons. That scattering would lower the lattice's part, above all where the spins are disordered. In our test at 300 K, MnF₂, MnO and MnTe, and NiO and Fe₂O₃ with a U, came out at 0.7 to 1.4 times their measured conductivities, but Cr₂O₃ at 3.4 times.", "An element's sites are numbered in the order in which the structure lists them.", "Wavevectors q are in the reciprocal axes of the conventional cell.", "The remaining notes are on the crystal's structure and ground state.", "r²SCAN+U can choose the wrong magnetic order, or give one to a crystal that really has none.", "With a U, an order of the d orbitals can distort a crystal far more than it really does."], "caution": "Some of these results are doubtful; see the notes after them.", "structure": {"cell": {"a": 6.339, "b": 6.419, "c": 6.425, "alpha": 91.47, "beta": 91.88, "gamma": 91.81}, "sites": [["Ca", "2i", 0.1174, 0.385, 0.7482], ["Ca", "2i", 0.2503, 0.8861, 0.6136], ["Ca", "2i", 0.383, 0.7523, 0.1144], ["Co", "2i", 0.2489, 0.2571, 0.2446], ["Rh", "1a", 0, 0, 0], ["Rh", "1h", 0.5, 0.5, 0.5], ["O", "2i", 0.0376, 0.7015, 0.9084], ["O", "2i", 0.0896, 0.9581, 0.2945], ["O", "2i", 0.2039, 0.5509, 0.4152], ["O", "2i", 0.2954, 0.0846, 0.9482], ["O", "2i", 0.4114, 0.2058, 0.5439], ["O", "2i", 0.4631, 0.592, 0.7981]], "relaxed_in": "r²SCAN+U (U = 2.3 eV on Co)", "starting_structure": "a calculated one from the Materials Project"}, "values": {"conductivity_W_per_m_K": null}, "ground_state": {"method": "r²SCAN+U", "program": "dft", "energy_above_hull_meV_per_atom": 20, "magnetic_order": "antiferromagnetic", "kind_of_order_is_decided_in_this_method": false}, "notes_on_the_results": {"notes": ["The conductivity isn't settled, since at 600 K the calculated widths of its phonons are on average 12.2% of their frequencies, and we trust this perturbation theory only up to 8%. The fitted force constants give no imaginary phonon.", "The solution itself came to 1.35 W/(m K), as a mean over directions. That and the figures below may be far off, and count as no values. In our tests, crystals that were too anharmonic mostly came out at 0.4 to 0.9 times their measured conductivities, but CuI at 4 times. The force constants were fitted to the forces in 70 randomly displaced supercells, with Born charges found by perturbation theory with PBEsol+U, on the crystal as relaxed in that, with a U of 3.32 eV on Co and 3.5 eV on Rh.", "By direction, the solution came to 1.45 W/(m K) along a, 1.29 along b and 1.29 along c, and its principal values are 1.15, 1.21 and 1.70. The lowest lies 41° from c.", "The heat capacity is 3.30 MJ/(m³ K). In displacements as large as classical thermal motion's, the cubic forces are 22% of the harmonic ones. The strongest bonds set that figure, which says little of a loosely held atom. Over all the modes, most of which carry little heat, the phonons' widths are on average 12.2% of their frequencies. Four-phonon collisions make 24% of the scattering of those that carry the heat.", "Half of the heat is carried by phonons below 72 cm⁻¹, and nine tenths below 353, in a spectrum that reaches 666 and whose widest gap runs from 485 to 538. Half is carried by free paths of over 2.0 nm, in modes that hold 0.78% of the heat capacity. Half is carried by phonons that are faster than 3.0 km/s, and half by those that live longer than 0.57 ps. These medians follow whichever modes still carry the heat, so more scattering can raise them.", "By frequency, in steps of 100 cm⁻¹ from zero, the shares of the heat are 61, 17, 10, 3, 1 and 3%, with 5% above 600. By branch, counted from the lowest at each wavevector, the first 6 carry 17, 32, 11, 4, 2 and 2%, and the other 60 together 32%.", "These are the 8 modes with the largest shares of the heat on this mesh of 343 wavevectors, each with its number of equivalent wavevectors, its frequency, speed and lifetime, and their joint share: branch 2 at q = (0, 0, 1/7), ×2, 28 cm⁻¹, 3.9 km/s, 7.5 ps, 3.7%; branch 2 at q = (0, 1/7, 0), ×2, 28 cm⁻¹, 3.8 km/s, 7.2 ps, 3.4%; branch 1 at q = (1/7, 0, 0), ×2, 26 cm⁻¹, 3.4 km/s, 8.0 ps, 3.0%; branch 2 at q = (1/7, 0, 0), ×2, 29 cm⁻¹, 3.9 km/s, 5.8 ps, 2.9%; branch 3 at q = (1/7, 0, 0), ×2, 51 cm⁻¹, 6.5 km/s, 2.0 ps, 2.7%; branch 2 at q = (0, 1/7, 1/7), ×2, 41 cm⁻¹, 3.9 km/s, 4.7 ps, 1.9%; branch 1 at q = (0, 1/7, 0), ×2, 24 cm⁻¹, 3.4 km/s, 5.2 ps, 1.9%; branch 2 at q = (1/7, 1/7, 0), ×2, 39 cm⁻¹, 3.8 km/s, 4.1 ps, 1.6%. The modes nearest Γ also stand for the longer waves that the mesh misses, so their shares, and those of the lowest frequencies, depend on the mesh. The four-phonon rates are sampled at random, so the lifetime and share of a mode that is scattered mostly that way can be far off.", "It would be 15% higher without four-phonon scattering, the same with one isotope of each element, and the same by relaxation times. Tunnelling between modes gives 61% of it, or 0.83 W/(m K), which is left out of the shares of the heat above. Our own correction for the longest sound waves, which phono3py's mesh samples poorly, gives 6% of the conductivity. In grains of 100 nm, whose walls scatter every phonon, it is 1.31 W/(m K), or 97% as much. Of the heat in those grains, tunnelling aside, half is carried below 79 cm⁻¹ and nine tenths below 373, and the lowest three branches carry 57%. With the bulk crystal's tunnelling, the conductivity within such a grain is 1.40 W/(m K) along a, 1.25 along b and 1.26 along c. Tunnelling isn't calculated again for the mean values without four-phonon scattering, with one isotope of each element and in grains, but is held at 0.83 W/(m K).", "By the fitted force constants, the lowest optical mode at Γ is 68 cm⁻¹, with 75% of its kinetic energy on Co, 13% on O and 12% on Ca; and the lowest mode of the waves that double the cell, at q = (0, 1/2, 1/2), is 41 cm⁻¹, with 51% of its kinetic energy on O (15% on O2 and 15% on O5), 38% on Co and 12% on Ca.", "At 600 K its phonons are strongly damped. Heat then also shifts their frequencies, which is left out, and can change the value by a third or more.", "A separate calculation of its harmonic spectrum, by frozen waves, found no imaginary mode at its own wavevectors.", "The remaining notes are on the crystal's structure and ground state.", "The crystal's structure is within 0.1 Å of space group C2/c.", "The crystal's relaxation began in space group R-3c with 22 atoms in the primitive cell, and didn't keep that symmetry.", "The magnetic order is undecided, since the lowest states are too close to rank with confidence.", "The crystal has moments on Rh, which has no U, and in our tests on such compounds the gap in r²SCAN+U was typically a third of HSE06's.", "The ground state leaves out spin–orbit coupling, which is strong on Rh, and can change or remove the moments, and with them the order and any gap."]}, "run_times": {"this_property": ["Drawing of randomly displaced supercells: 6 s on 4 vCPUs (Intel Xeon).", "r²SCAN+U single point, 35 runs (spin-polarised): from 8.0 min (132 atoms, 12 k-points) to 88 min (220 atoms, 9 k-points) on 16 vCPUs (AMD EPYC), summing to 12 h.", "r²SCAN+U single point, 39 runs (spin-polarised): from 12 min (176 atoms, 16 k-points) to 64 min (220 atoms, 18 k-points) on 32 vCPUs (AMD EPYC), summing to 15 h.", "PBEsol+U single point, 5 runs (44 atoms, spin-polarised): from 23 s (24 k-points) to 80 s (96 k-points) on 16 vCPUs (AMD EPYC), summing to 3.2 min.", "PBEsol+U search for the lowest filling of the orbitals (44 atoms, 6 k-points, spin-polarised, light settings): 9.4 min on 4 vCPUs (AMD EPYC).", "PBEsol+U single point (44 atoms, 24 k-points, spin-polarised): 64 s on 16 vCPUs (AMD EPYC).", "PBEsol+U relaxation, 2 runs (44 atoms, spin-polarised): 66 s (72 k-points, 2 steps) and 3.3 min (40 k-points, 13 steps) on 16 vCPUs (AMD EPYC).", "PBEsol+U single point with band energies, 2 runs (44 atoms, 72 k-points, spin-polarised): 82 s (bands at 59 k-points) and 2.2 min (bands at 154 k-points) on 16 vCPUs (AMD EPYC).", "PBEsol+U DFPT permittivity and Born charges with their ground state (44 atoms, 72 k-points, 96-point k-mesh for the field's response in a reduced basis, spin-polarised): 39 min on 32 vCPUs (Intel Xeon).", "phono3py and FourPhonon, phonon Boltzmann transport with three-phonon scattering and randomly sampled four-phonon processes, after a fit of force constants to given forces (22 atoms, 343 three-phonon q-points): 20 min on 16 vCPUs (Intel Xeon).", "Together these used 695 vCPU-hours."]}}